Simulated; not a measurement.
{"formula": "V2CAs", "space_group": "P6_3/mmc", "property": "relaxed structure and ground state", "method": {"name": "vdW-DF-cx", "program": "VASP 6.6.1", "in_general": "The crystal is relaxed with density functional theory in VASP, a plane-wave PAW code, using vdW-DF-cx, a nonlocal van der Waals functional, with spin. DFT starts from a learned potential's guess (PET-MAD or PET-OMat) where that lies near the starting structure, and from the starting structure too where the guess goes far. A few collinear magnetic orders are tried wherever a moment survives, and the relaxation keeps the starting symmetry unless such an order lowers it. All this is at 0 K, for perfectly ordered crystals, without zero-point energy, spin–orbit coupling or a Hubbard U. VASP gives the energies, forces and stresses, and our own optimiser moves the atoms and the cell, with the stress corrected for the finite cutoff."}, "structure": {"cell": {"a": 3.081, "c": 11.288}, "sites": [["V", "4f", "1/3", "2/3", 0.5917], ["C", "2a", 0, 0, 0], ["As", "2c", "1/3", "2/3", 0.25]], "relaxed_in": "vdW-DF-cx", "starting_structure": "a calculated one from the Materials Project", "before_relaxation": {"space_group": "P6_3/mmc", "cell": {"a": 3.114, "c": 11.252}, "sites": [["V", "4f", "1/3", "2/3", 0.5919], ["C", "2a", 0, 0, 0], ["As", "2c", "1/3", "2/3", 0.25]]}}, "values": {"volume_Å3_per_atom": 11.6, "density_g_per_cm3": 6.76, "formation_energy_eV_per_atom": -0.638, "band_gap_eV": 0.0, "magnetic_order": "none"}, "notes_on_the_results": {"notes": ["Relaxed V₂CAs: space group P6_3/mmc, 8 atoms in the primitive cell, 11.60 Å³ per atom, 6.76 g/cm³", "Neighbours: V has 3 C at 2.06 Å, 3 As at 2.52 Å and 9 V (3 at 2.73 and 6 at 3.08 Å) [VC₃As₃ octahedron, angles 75 to 97°]. C has 6 V at 2.06 Å. As has 6 V at 2.52 Å.", "Formation energy: −0.638 eV per atom, from bcc V (space group Im-3m), graphite (space group P6_3/mmc) and grey As (space group R-3m).", "Magnetism: no moments. No lower state came from starting with parallel or opposed spins.", "Band gap (vdW-DF-cx): none, so it is a metal. The density of states at the Fermi level, averaged over about 0.1 eV, is 0.67 per eV per atom."]}, "run_times": {"this_calculation": ["VASP, vdW-DF-cx single point, 9 runs (8 atoms): from 38 s (300 k-points, spin-polarised, light settings) to 87 s (676 k-points) on 16 vCPUs, summing to 8.0 min.", "VASP, vdW-DF-cx single point, 2 runs (16 atoms, 150 k-points, spin-polarised, light settings): 3.5 to 4.0 min each on 32 vCPUs (AMD EPYC).", "The learned potential PET-OMat, finite-difference Hessian to precondition DFT's relaxation (8 atoms): 10 s on 4 vCPUs (Intel Xeon).", "VASP, vdW-DF-cx relaxation (8 atoms, 300 k-points, 4 steps): 2.9 min on 16 vCPUs (Intel Xeon).", "VASP, vdW-DF-cx single point with band energies (8 atoms, 676 k-points, bands at 123 k-points): 1.7 min on 16 vCPUs (AMD EPYC).", "Together these used 7.4 vCPU-hours."]}}